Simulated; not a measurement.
{"material": "amorphous Zr₆₅Ti₂₂Bi₁₃ oxide", "nominal_atomic_percent": {"Bi": 4.43, "O": 65.93, "Ti": 7.5, "Zr": 22.15}, "how_its_cells_were_made": "The learned potential PET-MAD-S 1.6 cooled 6 melts of about 99 atoms (starting temperature 3500 to 4100 K) at 78 to 240 K/ps, with its pressure corrected to DFT's, to 45% of their starting temperature, and then to 300 K in a few ps. VASP, in r²SCAN+rVV10 without spin, then relaxed each glass's atoms and volume at 0 K. Springs kept the hot anions from pairing. So fast a quench leaves more disorder than a real glass has, and the composition may really crystallise or unmix.", "cell": "Number 3 of 6. One cell's values scatter about the glass's.", "atoms_in_the_cell": {"Bi": 4, "O": 66, "Ti": 8, "Zr": 22}, "structure": {"method": "A learned potential's quench, last relaxed in r²SCAN+rVV10 by our DFT code.", "cubic_cell_side_angstrom": 10.872, "positions_angstrom": {"Bi": [[6.68, 9.83, 7.82], [3.3, 8.28, 9.22], [8.47, 10.05, 1.5], [10.5, 7.12, 3.42]], "O": [[4.75, 0.79, 7.33], [8.42, 0.6, 3.43], [2.89, 3.84, 3.19], [9.74, 6.36, 5.4], [2.16, 1.6, 1.45], [1.66, 6.88, 10.37], [9.52, 0.86, 0.0], [10.65, 6.52, 8.2], [8.64, 5.76, 3.09], [3.74, 1.26, 4.83], [2.81, 6.18, 8.22], [10.24, 6.72, 1.21], [4.91, 2.7, 1.7], [2.96, 3.02, 9.32], [4.58, 9.26, 6.12], [3.62, 8.84, 0.46], [6.81, 3.82, 5.97], [8.1, 8.69, 3.48], [6.69, 6.51, 4.72], [5.76, 2.6, 10.06], [4.91, 7.89, 3.23], [9.09, 3.18, 5.1], [1.91, 10.37, 5.08], [9.95, 0.53, 5.6], [4.08, 0.15, 2.11], [2.02, 9.66, 2.4], [7.95, 0.6, 8.65], [8.25, 5.63, 7.24], [6.05, 5.44, 9.67], [6.89, 0.7, 0.98], [9.45, 9.12, 10.58], [1.11, 2.12, 4.24], [4.99, 3.24, 7.61], [4.34, 3.82, 5.17], [7.12, 5.97, 1.01], [3.72, 5.07, 0.57], [1.18, 4.2, 0.78], [8.97, 5.99, 10.1], [0.65, 5.29, 3.35], [1.06, 1.14, 10.09], [0.74, 4.26, 9.05], [8.03, 9.16, 6.18], [7.2, 0.87, 6.01], [7.5, 3.49, 0.9], [7.92, 3.26, 8.51], [10.38, 9.15, 8.24], [2.27, 10.13, 7.58], [7.92, 8.07, 8.57], [1.09, 9.52, 10.38], [9.64, 3.39, 10.45], [5.41, 8.22, 9.38], [2.44, 6.9, 2.26], [0.31, 8.2, 6.08], [9.86, 3.22, 2.24], [5.59, 5.12, 2.67], [6.07, 10.52, 3.76], [1.34, 4.59, 6.22], [2.21, 1.89, 6.83], [2.91, 6.91, 5.38], [10.27, 3.09, 7.39], [0.06, 0.73, 2.38], [6.03, 2.31, 3.81], [10.59, 0.72, 8.05], [6.98, 8.46, 1.01], [3.91, 0.39, 9.82], [5.36, 6.41, 7.02]], "Ti": [[2.0, 5.08, 2.18], [4.81, 3.68, 3.31], [3.42, 10.72, 6.28], [5.67, 1.0, 2.37], [3.36, 8.4, 2.2], [7.62, 10.29, 4.55], [10.51, 10.47, 9.69], [4.44, 1.98, 8.97]], "Zr": [[9.61, 4.59, 8.65], [0.22, 2.19, 0.92], [1.49, 6.45, 6.69], [2.4, 5.0, 9.93], [0.48, 10.15, 6.57], [10.64, 7.48, 10.21], [6.99, 7.29, 10.19], [2.61, 10.82, 0.34], [5.66, 4.38, 0.57], [7.87, 2.09, 10.3], [4.82, 7.37, 5.39], [9.96, 1.87, 3.84], [2.25, 0.6, 3.31], [6.82, 7.13, 2.76], [9.26, 7.64, 7.02], [6.26, 4.81, 7.71], [8.22, 5.02, 5.08], [9.02, 4.89, 1.14], [1.09, 2.35, 8.37], [2.39, 3.25, 5.28], [8.88, 1.66, 7.03], [5.54, 2.17, 5.85]]}}, "density": {"method": "The volume that VASP's r²SCAN+rVV10 gave after the learned potential's quench.", "known_error": "It was 4% from the measured density (root mean square) in 45 oxide glasses and dense films.", "g_per_cm3": 5.53}, "thermal_conductivity": {"method": "Calculated by the harmonic theory of Allen and Feldman, in r²SCAN+rVV10 without spin, by our plane-wave PAW DFT code. That relaxed the cell's atoms again at its volume, to 0.003 eV/Å, and found its force constants by perturbation theory, at 500 eV and Γ. They were interpolated to 4×4×4 wavevectors, with the long-ranged forces of the Born charges. A mode's diffusivity sums its couplings to the others by the heat flux, and we gave that sum's delta function a Gaussian's standard deviation of 1.1 meV, which is four spacings of the lower half of the modes. The modes have Bose–Einstein statistics, and the structure is frozen at every temperature. Anharmonicity, the long free paths of sound waves, any electrons' heat and a film's interfaces are left out.", "known_error": "It usually reads low, and it failed its check on films. For about 55 bulk oxide glasses at room temperature, it gave a median 0.8 of the measured value, and 0.65 to 1.1 for eight in ten. About a quarter of those were measured as diffusivities, which we multiplied by our own heat capacities. For 19 oxide and nitride films the median was 0.8 too, but that range was 0.5 to 1.6, and it predicted the changes between one laboratory's films no better than assuming none. In–Zn and In–Ga–Zn oxides read 0.45 to 0.75, and no oxide of Hf or Zr could be checked. Other temperatures are nearly unchecked, and the cold values can be much lower still, as Si₃N₄'s was at 100 K.", "cautions": ["Some of these results are doubtful; see the notes after them."], "at_300_k_w_per_m_k": 0.944, "along_x_y_and_z_at_300_k_w_per_m_k": [0.895, 0.969, 0.969], "by_temperature_w_per_m_k": {"100 K": 0.437, "150 K": 0.631, "200 K": 0.773, "250 K": 0.873, "300 K": 0.944, "400 K": 1.03, "500 K": 1.08, "600 K": 1.11}, "notes_on_the_results": {"cautions": ["In this cell, the Bragg reflections are near or over our limit for a glass, so there may be some crystalline order."]}}, "dielectric_response": {"method": "Perturbation theory in r²SCAN+rVV10 by our DFT code, on a shifted 2×2×2 mesh, with the ions' part from the harmonic modes at Γ. One soft mode can dominate that part in a cell.", "known_error": "These weren't themselves checked against measurements. In 356 oxide cells both constants were a median 2% above those of a method in VASP, whose static constant erred by about 25% against measured oxides. That one was 1.6 to 1.8 times too high for five of nine films with much La or Zr, and only 0.4 to 0.6 of the four highest measured constants, those of Nb₂O₅, SrTa₂O₆, LaLuO₃ and a bismuth borate.", "electronic_dielectric_constant": 4.93, "static_dielectric_constant": 24.4, "mean_born_charges_e": {"Bi": 4.43, "O": -2.61, "Ti": 4.77, "Zr": 5.28}}, "notes_on_the_results": {"remarks": ["1 of the 6 melts showed Bragg peaks at first, and ended amorphous only when cooled again, faster."]}, "run_times": ["r²SCAN+rVV10 relaxation, perturbation theory with a field and Allen–Feldman sums in our DFT code (100 atoms): 653 s on 16 vCPUs (AMD EPYC)."]}